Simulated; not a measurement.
{"formula": "Na7O2BrCl2", "space_group": "I4/mmm", "property": "band gap", "method": {"name": "HSE06, without phonons or spin–orbit coupling, but for the values that name the coupling", "program": "dft", "known_error": "In our tests on 150 semiconductors to which it gave 1 to 4 eV, HSE06 missed the measured gap by 0.3 eV on average, and was up to about 1 eV too narrow in ionic ones."}, "structure": {"cell": {"a": 4.469, "c": 23.198}, "sites": [["Na", "2a", 0, 0, 0], ["Na", "4e", 0, 0, 0.1947], ["Na", "8g", 0, 0.5, 0.0986], ["O", "4e", 0, 0, 0.0984], ["Br", "2b", 0, 0, 0.5], ["Cl", "4e", 0, 0, 0.3118]], "relaxed_in": "r²SCAN", "starting_structure": "a calculated one, made by putting other elements into a structure from the Materials Project or the Crystallography Open Database and relaxing it with the learned potential PET-OMat"}, "values": {"band_gap_eV": 3.46, "gap_type": "direct", "valence_top_at": "Γ", "conduction_bottom_at": "Γ", "least_direct_gap_eV": 3.46, "band_gap_with_spin_orbit_eV": 3.44}, "ground_state": {"method": "r²SCAN", "program": "dft", "energy_above_hull_meV_per_atom": 11, "band_gap_eV": 2.64, "magnetic_order": "none"}, "notes_on_the_results": {"notes": ["The gap with spin–orbit coupling is HSE06's, less the 0.02 eV that the coupling takes from the gap in r²SCAN on this structure."]}, "run_times": {"this_property": ["HSE06 single point with band energies (12 atoms, 49 k-points, bands at 4 k-points): 23 s on 16 vCPUs (Intel Xeon).", "r²SCAN+SOC single point with band energies (12 atoms, 49 k-points, with a search for the band edges over many further k-points): 8 s on 16 vCPUs (AMD EPYC).", "Together these used 8.3 vCPU-minutes.", "Of these, the runs added for a study of the band edges with spin–orbit coupling (methods run: r²SCAN+SOC) used 2.1 vCPU-minutes.", "A calculation may also rest on runs that weren't added for it."]}}